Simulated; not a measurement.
{"formula": "AgIn2PSe2", "space_group": "I-4m2", "property": "point defect", "of": {"defect": "Ag vacancy"}, "method": {"name": "HSE06 supercell at one k-point, with the atoms held where r²SCAN+rVV10 left them after a search in PBEsol, and corrected for its size", "program": "VASP 6.6.1, with our DFT code for the band gap and the permittivities, and pydefect 0.10.1 for the correction", "known_error": "This sort of defect wasn't checked systematically, but donors' levels deeper than 0.1 eV were 0.3 eV from measured ones on average, and anion vacancies' 0.5 eV."}, "notes": ["Charges from +1 to −1 were calculated, in a supercell of 54 atoms whose images lie 12.5 Å apart. There, at one mean-value k-point, away from Γ, VASP relaxed eight defect structures with PBEsol, and then, with r²SCAN+rVV10, the best at each charge that the defect held. A relaxation stops, often at its first step in the second functional, once it is predicted to gain under 4 meV more in the first or 8 meV in the second, and that gain is counted. One that runs out of steps may have up to 50 meV left. The size correction (after Kumagai and Oba) uses a static permittivity of 10.1 to 11.3 by axis, from our DFT code's perturbation theory with r²SCAN. That functional gives this crystal a direct gap of only 0.37 eV, so the permittivity is a rough one, from a coarse k-mesh that avoids the points of high symmetry.", "A shallow level's depth isn't the hybrid's own, since the model takes its mass and permittivity from the study in r²SCAN.", "The remaining notes are on the crystal's structure and ground state.", "r²SCAN+rVV10 puts Cu's and Ag's filled d levels too high, so such a compound's gap is typically 0.6 to 1.1 eV too narrow, and can close."], "caution": "Some of these results are doubtful; see the notes after them.", "structure": {"cell": {"a": 4.18, "c": 18.456}, "sites": [["Ag", "2a", 0, 0, 0], ["In", "4e", 0, 0, 0.3289], ["P", "2c", 0, 0.5, 0.25], ["Se", "4f", 0, 0.5, 0.5865]], "relaxed_in": "r²SCAN+rVV10", "starting_structure": "a calculated one, made by putting other elements into a structure from the Materials Project or the Crystallography Open Database and relaxing it with the learned potential PET-OMat"}, "values": {"host_band_gap_eV": 0.86, "stable_charges": [0, -1], "transition_levels": [{"charges": "0/-1", "above_valence_band_eV": 0.06, "below_conduction_band_eV": 0.8, "kind": "shallow acceptor"}]}, "ground_state": {"method": "r²SCAN+rVV10", "program": "our DFT code", "energy_above_hull_meV_per_atom": 16, "magnetic_order": "none"}, "notes_on_the_results": {"notes": ["VASP then ran HSE06 on two of the defect's structures and on the perfect cell, with the atoms held. Those are the states that were stable in r²SCAN or might become so, and the hybrid hasn't tested any other charge. The valence-band top is the perfect cell's highest level, moved by r²SCAN's step from its k-point to the true top, and the gap of 0.9 eV is HSE06's by our DFT code.", "As the Fermi level rises through the gap, the defect's charge goes from 0 to −1. (0/−1) is shallow: no deeper state of its hole was found, and a hydrogen-like model with a calculated band mass of 0.53 free-electron masses binds it by roughly 0.06 eV. No positive state was found to be stable in the gap.", "Counting from the valence-band top, the study from r²SCAN+rVV10's energies, in the same gap, has (0/−1) shallow, about 0.06 eV from the valence-band top by a hydrogen-like model.", "At a charge of −1, its 4 nearest Se (at first 2.63 Å away) move about 0.25 Å inwards.", "In HSE06 some of the charge is in a band at a charge of 0, so that state is left out.", "These further numbers aren't settled. A state at a charge of 0 isn't counted, since some of the charge is in a band. If it is counted, then by HSE06's own states, at 0 and −1, (0/−1) lies 0.01 eV above the valence-band top. The energy of so spread a hole depends on the cell. At its one k-point, the perfect crystal's highest filled level lies 0.19 eV below the valence-band top, and the hole gains up to 0.09 eV by exchange with itself."]}, "run_times": {"this_property": ["Our DFT code, r²SCAN single point, 2 runs (6 atoms): 8 s (64 k-points) and 12 s (243 k-points) on 4 vCPUs (AMD EPYC).", "Our DFT code, r²SCAN single point with band energies, 4 runs (6 atoms): from 8 s (147 k-points, bands at 4 k-points) to 20 s (144 k-points, bands at 92 k-points) on 4 vCPUs (AMD EPYC), summing to 49 s.", "Our DFT code, HSE06 single point, 2 runs (6 atoms, 147 k-points): 35 to 42 s each on 16 vCPUs (AMD EPYC).", "Our DFT code, r²SCAN DFPT permittivity and Born charges with their ground state (6 atoms, 64 k-points): 3.1 min on 4 vCPUs (AMD EPYC).", "Our DFT code, r²SCAN DFPT Γ-point phonons with their ground state (6 atoms, 64 k-points): 12 min on 4 vCPUs (AMD EPYC).", "pydefect, finite-size charge corrections, 10 runs: 2 to 3 s each on 4 vCPUs (AMD EPYC), summing to 21 s.", "Its runs, timed or not, include those on the perfect crystal, and the semilocal search for the defect's structures."]}}